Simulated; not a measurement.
{"formula": "MgHg2CdSe4", "space_group": "I-42m", "property": "band gap", "method": {"name": "HSE06, without phonons or spin–orbit coupling, but for the values that name the coupling", "program": "dft", "known_error": "In our tests on 150 semiconductors to which it gave 1 to 4 eV, HSE06 missed the measured gap by 0.3 eV on average, and was up to about 1 eV too narrow in ionic ones."}, "notes": ["The change that spin–orbit coupling makes to the gap is from HSE06 made self-consistent with it.", "In our tests on 16 gaps under 4 eV, HSE06 with the coupling was 0.2 eV narrower than measured on average, and it can be 1 eV narrower in an ionic crystal."], "structure": {"cell": {"a": 6.095, "c": 12.082}, "sites": [["Mg", "2a", 0, 0, 0], ["Hg", "4d", 0, 0.5, 0.25], ["Cd", "2b", 0, 0, 0.5], ["Se", "8i", 0.2445, 0.2445, 0.1208]], "relaxed_in": "r²SCAN+rVV10", "starting_structure": "a calculated one from the Alexandria database"}, "values": {"band_gap_eV": 1.13, "gap_type": "direct", "valence_top_at": "Γ", "conduction_bottom_at": "Γ", "least_direct_gap_eV": 1.13, "band_gap_with_spin_orbit_eV": 1.01, "least_direct_gap_with_spin_orbit_eV": 1.01}, "ground_state": {"method": "r²SCAN+rVV10", "program": "dft", "energy_above_hull_meV_per_atom": 28, "band_gap_eV": 0.64, "band_gap_with_spin_orbit_eV": 0.55, "magnetic_order": "none"}, "run_times": {"this_property": ["HSE06 single point, 2 runs (8 atoms): 9 s (16 k-points) and 20 s (75 k-points) on 16 vCPUs (AMD EPYC).", "HSE06+SOC single point (8 atoms, 16 k-points): 64 s on 16 vCPUs (AMD EPYC).", "Together these used 25 vCPU-minutes."]}}